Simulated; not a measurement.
{"material": "amorphous SiO₂/largely crystalline HfO₂ with an oxide layer of 75% Ba and 25% Gd", "family": "dipole layers between amorphous silica and largely crystalline hafnia", "design": {"dopant": "Gd", "codopant": "Ba", "share": 75}, "added_cations_1e14_per_cm2": {"Ba": 5.44, "Gd": 1.81}, "method": "Learned potentials made this structure. NEP89 quenched the two films, and PET-MAD relaxed them, and then, with every mass set to 25 u, melted the middle of the stack at 5000 K, held it at 3200 K for 4.5 ps, cooled it to 1400 K in 9 ps and then to 100 K, and relaxed it. r²SCAN in VASP at 420 eV (PAW, Γ point, dipole correction) then relaxed it for up to 12 steps, towards 0.12 eV/Å. Atoms tagged 0 stayed where the potentials put them, and those tagged 2 moved as one body. A threshold shift is the vacuum step of a blank, which is the same stack with a layer of HfO₂, less this stack's. The learned potential is poor for open 4f shells, so it melted Y in place of Gd, and only the DFT relaxation tells the two apart. There Gd is trivalent, with its 4f electrons held in the core, so their levels are left out of the gap. Our DFT code has no PAW file of Eu, Gd or Yb with 4f in the core, so VASP calculated these cells. The undoped ones are our DFT code's.", "check_against_measurements": "This method missed its check: for six elements, differences between mean shifts were 0.32 V off, where 0.25 was allowed and predicting no change gives 0.44. That supports a large change's direction, and not its size. The other quantities are unchecked. No measured shift was compared for Ba. Measured with Gd alone, in other stacks: about −0.35 V from a cap of unknown dose, though +0.11 V without the gate's silicon overlayer (Caraveo-Frescas et al., Applied Physics Letters, 2012).", "limits": "There is no silicon channel, gate metal or fixed charge, and the layer was put at the interface by hand. The potentials have no explicit long-range electrostatics. PET-MAD's energies favour large dipoles more than r²SCAN's do, so it probably exaggerates differences between layers. The slab's free faces can set its gap. The melt's height is fixed by an assumed volume for each oxide, which the added thickness mostly repeats.", "note": "This is one small glass. Its step scatters from glass to glass by 0.6 to 1.2 V, depending on the layer, so only the mean of many is a prediction. A state's shares are of its weight inside VASP's PAW spheres, and another division would give other shares.", "zero_of_the_shifts": "The blank only adds HfO₂ to HfO₂, which should shift nothing, yet its vacuum step lies 0.26 ± 0.05 V from that of the stack with no layer, for an unknown cause. So the zero of these shifts is unsure by about that much, and those from the blank were mostly more negative than the measured ones.", "threshold_shift_of_all_cells_V": {"mean": -1.005, "standard_error": 0.079, "cells": 126, "mean_from_the_stack_with_no_layer": -0.74}, "r2SCAN": {"vacuum_step_hafnia_less_silica_eV": -0.54, "slab_gap_eV": 4.294, "highest_filled_state_shares": {"O": 0.94, "Si": 0.0, "Hf": 0.05, "Ba": 0.01, "Gd": 0.0}, "lowest_empty_state_shares": {"O": 0.17, "Si": 0.0, "Hf": 0.8, "Ba": 0.01, "Gd": 0.03}, "threshold_shift_V": -1.301, "largest_force_left_eV_per_angstrom": 0.115, "dopants": {"Ba": {"effective_coordination_number": 5.65, "oxygen_bond_angstrom": 2.722, "share_of_its_oxygens_on_Si": 0.42, "share_of_its_oxygens_on_Hf": 0.65}, "Gd": {"effective_coordination_number": 5.64, "oxygen_bond_angstrom": 2.284, "share_of_its_oxygens_on_Si": 0.31, "share_of_its_oxygens_on_Hf": 0.69}}, "Si_O_Si_bridges": 44, "oxygens_on_one_Si": 8, "O_O_bonds": 0}, "structure_from_the_learned_potentials": {"cell_angstrom": [10.5, 10.5, 30.0], "elements": "O Si O Si O O Si Si O Si O Si O O O O Si O O O O Si Si O O O Si O O O O O Si O O O O Si O O O O Si O O Si Si Si O O O Si O O Si O O O O O O Si Si O O O O O Si Si Si Si O Hf O O Hf O O O Hf Hf O O O Hf O Hf O Hf O O Hf O O O O Hf O O O O O Hf Hf O O Hf Hf O O Hf Hf O Hf O O Hf O O O O O O O O Hf O Hf O Hf O O O O O O Hf O O O Hf Hf Hf Ba Ba O O Gd O O Gd Ba Ba O Ba Ba O O O O", "tags": "00111000011111000101011110011001010101110110101111110011011000000000001111222222211212111121222212111111212122222222212111122221112212121111211111111111111111111", "positions_angstrom": [[10.264, 2.8, 5.682], [2.263, 7.018, 7.226], [3.968, 5.624, 13.111], [7.107, 2.412, 13.952], [4.054, 7.651, 10.973], [3.798, 2.827, 8.471], [10.419, 5.594, 7.721], [8.931, 3.667, 6.19], [3.517, 6.931, 6.223], [5.182, 8.487, 11.793], [5.408, 1.856, 10.13], [4.024, 2.672, 10.071], [7.47, 2.549, 12.338], [5.118, 9.978, 11.131], [2.628, 7.058, 8.806], [5.298, 7.05, 8.047], [6.586, 6.3, 8.639], [0.131, 9.424, 13.551], [7.691, 7.498, 8.704], [8.867, 6.614, 10.857], [1.378, 5.684, 7.043], [0.217, 0.238, 12.677], [4.689, 1.128, 14.708], [9.146, 2.463, 10.201], [0.736, 0.148, 11.15], [4.754, 1.205, 6.53], [3.985, 2.627, 6.866], [7.478, 0.476, 10.526], [1.246, 1.418, 13.199], [5.816, 10.239, 8.5], [1.142, 0.468, 6.312], [5.086, 8.345, 13.386], [9.658, 3.0, 8.752], [6.182, 3.655, 14.328], [2.437, 2.69, 6.318], [2.224, 3.694, 12.653], [10.167, 6.987, 8.498], [7.32, 6.468, 11.378], [4.125, 4.094, 10.843], [6.252, 0.936, 14.18], [7.506, 3.908, 5.404], [1.486, 8.26, 10.792], [5.938, 0.338, 10.028], [3.308, 9.922, 7.622], [9.208, 0.834, 12.465], [5.055, 7.336, 6.46], [0.59, 9.437, 10.143], [9.068, 7.531, 9.535], [6.502, 5.719, 10.166], [8.325, 2.335, 15.013], [9.538, 8.98, 10.039], [3.199, 4.844, 11.975], [1.452, 8.335, 6.718], [1.031, 9.946, 8.718], [2.625, 7.191, 10.397], [2.897, 1.85, 10.947], [5.306, 8.948, 6.236], [2.193, 5.834, 11.159], [6.713, 8.01, 11.393], [5.923, 6.235, 5.594], [10.247, 4.506, 8.904], [1.723, 9.815, 7.297], [6.281, 4.722, 6.165], [6.855, 5.044, 7.655], [4.933, 3.802, 6.237], [8.547, 2.899, 7.573], [9.44, 5.187, 6.5], [0.447, 2.175, 8.167], [0.943, 2.064, 6.597], [4.836, 10.209, 7.194], [2.585, 2.1, 12.539], [8.32, 1.609, 11.323], [4.549, 5.305, 16.223], [0.717, 9.786, 17.766], [0.683, 6.557, 24.532], [0.678, 8.998, 24.594], [9.432, 2.611, 24.171], [2.428, 6.606, 22.574], [4.178, 6.556, 24.531], [2.43, 1.358, 22.59], [2.429, 7.852, 24.163], [2.761, 4.636, 16.616], [3.213, 3.067, 17.994], [9.429, 9.331, 22.781], [7.812, 8.017, 19.889], [5.932, 2.61, 24.172], [4.165, 0.113, 20.959], [5.763, 1.332, 20.355], [0.706, 0.06, 21.004], [2.6, 6.808, 20.394], [5.926, 6.61, 22.573], [6.904, 8.77, 16.577], [0.682, 5.193, 23.056], [2.43, 4.076, 22.774], [7.68, 8.999, 24.596], [0.68, 3.755, 24.59], [7.637, 0.555, 20.904], [9.429, 7.854, 24.164], [8.872, 2.815, 19.33], [4.255, 7.84, 20.176], [0.827, 7.712, 19.763], [6.215, 6.359, 18.521], [4.76, 2.027, 16.056], [9.43, 6.925, 20.479], [4.18, 10.445, 23.072], [0.867, 2.483, 20.136], [9.432, 6.606, 22.577], [2.795, 1.481, 16.709], [7.681, 10.446, 23.074], [5.931, 4.081, 22.777], [7.681, 1.313, 24.549], [2.43, 2.608, 24.172], [0.68, 10.445, 23.073], [9.434, 4.077, 22.772], [7.683, 5.193, 23.053], [0.683, 1.311, 24.548], [4.178, 8.997, 24.592], [10.408, 4.048, 19.33], [4.181, 1.311, 24.547], [2.742, 5.681, 18.694], [4.21, 5.411, 20.94], [9.328, 5.928, 18.738], [3.793, 2.568, 20.668], [5.931, 9.335, 22.784], [7.683, 3.756, 24.587], [5.93, 1.362, 22.59], [5.929, 7.853, 24.163], [2.417, 0.347, 18.534], [9.512, 1.207, 20.396], [9.675, 0.119, 18.775], [4.18, 5.192, 23.055], [2.429, 9.331, 22.781], [7.734, 5.649, 20.985], [9.431, 1.357, 22.591], [1.994, 8.38, 17.104], [7.678, 6.558, 24.527], [5.787, 0.459, 18.649], [2.39, 1.095, 20.46], [0.526, 5.347, 20.858], [5.954, 3.204, 19.422], [4.179, 3.754, 24.588], [7.826, 7.308, 17.481], [4.187, 4.008, 19.493], [6.185, 6.897, 20.417], [6.727, 3.922, 17.042], [2.373, 8.222, 14.394], [2.232, 3.012, 15.57], [3.887, 1.685, 13.39], [0.679, 6.673, 17.526], [0.961, 0.579, 16.362], [0.649, 4.325, 17.554], [5.705, 5.725, 14.355], [4.518, 8.887, 17.797], [7.778, 0.557, 17.143], [7.666, 6.116, 15.954], [7.902, 8.777, 13.905], [0.032, 3.694, 14.623], [1.575, 5.93, 15.642], [7.331, 6.004, 12.886], [3.711, 10.468, 15.369], [9.697, 8.293, 17.206]]}, "structure_after_r2SCAN": {"cell_angstrom": [10.5, 10.5, 30.0], "elements": "O Si O Si O O Si Si O Si O Si O O O O Si O O O O Si Si O O O Si O O O O O Si O O O O Si O O O O Si O O Si Si Si O O O Si O O Si O O O O O O Si Si O O O O O Si Si Si Si O Hf O O Hf O O O Hf Hf O O O Hf O Hf O Hf O O Hf O O O O Hf O O O O O Hf Hf O O Hf Hf O O Hf Hf O Hf O O Hf O O O O O O O O Hf O Hf O Hf O O O O O O Hf O O O Hf Hf Hf Ba Ba O O Gd O O Gd Ba Ba O Ba Ba O O O O", "tags": "00111000011111000101011110011001010101110110101111110011011000000000001111222222211212111121222212111111212122222222212111122221112212121111211111111111111111111", "positions_angstrom": [[10.264, 2.8, 5.682], [2.263, 7.018, 7.226], [3.662, 5.661, 13.072], [6.907, 2.698, 13.851], [4.073, 7.623, 10.93], [3.798, 2.827, 8.471], [10.419, 5.594, 7.721], [8.931, 3.667, 6.19], [3.517, 6.931, 6.223], [5.197, 8.472, 11.736], [5.356, 1.864, 10.152], [3.971, 2.679, 10.066], [7.301, 2.724, 12.238], [5.108, 9.971, 11.114], [2.628, 7.058, 8.806], [5.298, 7.05, 8.047], [6.586, 6.3, 8.639], [-0.065, 9.51, 13.442], [7.691, 7.498, 8.704], [8.866, 6.573, 10.849], [1.378, 5.684, 7.043], [0.076, 0.364, 12.637], [4.507, 1.458, 14.609], [9.098, 2.535, 10.196], [0.516, 0.274, 11.083], [4.754, 1.205, 6.53], [3.985, 2.627, 6.866], [7.455, 0.542, 10.557], [1.253, 1.376, 13.159], [5.816, 10.239, 8.5], [1.142, 0.468, 6.312], [5.061, 8.293, 13.325], [9.658, 3.0, 8.752], [5.955, 3.917, 14.208], [2.437, 2.69, 6.318], [1.931, 3.728, 12.4], [10.167, 6.987, 8.498], [7.314, 6.448, 11.372], [3.998, 4.117, 10.821], [6.091, 1.232, 14.174], [7.506, 3.908, 5.404], [1.575, 8.434, 10.826], [5.923, 0.361, 10.03], [3.308, 9.922, 7.622], [9.15, 1.138, 12.533], [5.055, 7.336, 6.46], [0.554, 9.502, 10.149], [9.067, 7.51, 9.539], [6.495, 5.702, 10.155], [8.138, 2.713, 14.899], [9.539, 8.949, 10.047], [2.989, 4.879, 11.879], [1.452, 8.335, 6.718], [1.031, 9.946, 8.718], [2.61, 7.268, 10.379], [2.8, 1.829, 10.843], [5.306, 8.948, 6.236], [2.055, 5.91, 11.038], [6.717, 7.997, 11.339], [5.923, 6.235, 5.594], [10.247, 4.506, 8.904], [1.723, 9.815, 7.297], [6.281, 4.722, 6.165], [6.855, 5.044, 7.655], [4.933, 3.802, 6.237], [8.547, 2.899, 7.573], [9.44, 5.187, 6.5], [0.447, 2.175, 8.167], [0.943, 2.064, 6.597], [4.836, 10.209, 7.194], [2.453, 2.176, 12.409], [8.225, 1.749, 11.328], [4.257, 5.619, 16.13], [0.365, 10.291, 17.43], [0.305, 7.134, 24.15], [0.3, 9.575, 24.211], [9.054, 3.188, 23.788], [2.051, 7.183, 22.191], [3.8, 7.132, 24.148], [2.052, 1.935, 22.207], [2.051, 8.429, 23.78], [2.395, 5.063, 16.288], [2.74, 3.532, 17.712], [9.051, 9.908, 22.398], [7.448, 8.51, 19.485], [5.554, 3.187, 23.789], [3.778, 0.68, 20.604], [5.385, 1.884, 20.009], [0.346, 0.64, 20.646], [2.203, 7.309, 20.028], [5.548, 7.187, 22.19], [6.478, 9.167, 16.347], [0.304, 5.77, 22.673], [2.052, 4.653, 22.391], [7.303, 9.576, 24.213], [0.302, 4.332, 24.207], [7.284, 1.132, 20.535], [9.052, 8.431, 23.781], [8.543, 3.366, 18.922], [3.852, 8.343, 19.849], [0.437, 8.234, 19.385], [5.833, 6.811, 18.234], [4.466, 2.389, 15.931], [9.082, 7.44, 20.128], [3.802, 11.022, 22.689], [0.494, 3.04, 19.802], [9.055, 7.183, 22.194], [2.47, 1.942, 16.434], [7.303, 11.023, 22.691], [5.554, 4.658, 22.394], [7.303, 1.89, 24.166], [2.052, 3.185, 23.789], [0.302, 11.022, 22.69], [9.056, 4.653, 22.389], [7.305, 5.77, 22.67], [0.305, 1.888, 24.166], [3.8, 9.574, 24.209], [10.087, 4.573, 18.949], [3.803, 1.888, 24.164], [2.31, 6.165, 18.344], [3.836, 5.927, 20.555], [8.957, 6.41, 18.402], [3.447, 3.135, 20.263], [5.553, 9.912, 22.401], [7.306, 4.332, 24.204], [5.553, 1.939, 22.207], [5.551, 8.43, 23.78], [2.04, 0.821, 18.218], [9.163, 1.758, 20.03], [9.353, 0.644, 18.444], [3.802, 5.769, 22.672], [2.051, 9.908, 22.398], [7.355, 6.205, 20.63], [9.053, 1.934, 22.208], [1.615, 8.866, 16.746], [7.3, 7.135, 24.144], [5.446, 0.914, 18.373], [2.034, 1.678, 20.106], [0.151, 5.902, 20.496], [5.596, 3.712, 19.043], [3.801, 4.331, 24.205], [7.437, 7.795, 17.298], [3.848, 4.561, 19.063], [5.787, 7.426, 20.089], [6.764, 4.368, 16.922], [2.279, 8.517, 14.144], [1.975, 3.441, 15.233], [3.826, 2.003, 13.223], [0.271, 7.162, 17.08], [0.632, 1.086, 16.043], [0.251, 4.781, 17.135], [5.436, 6.005, 14.25], [4.124, 9.402, 17.515], [7.42, 0.928, 16.842], [7.451, 6.616, 15.73], [7.914, 8.688, 14.004], [-0.248, 3.981, 14.254], [1.289, 6.371, 15.25], [7.291, 6.006, 12.88], [3.477, 10.804, 15.177], [9.27, 8.841, 16.84]]}, "run_times": ["melt and quench of 2 cells with the learned potential PET-MAD, 64 runs (161 atoms): 1,948 to 7,378 s each on 4 vCPUs (AMD EPYC, Intel Xeon).", "r²SCAN relaxation in VASP, 126 runs (161 atoms): 1,208 to 7,001 s each on 16 vCPUs (AMD EPYC, Intel Xeon).", "HSE06 single point in VASP, 4 runs (161 atoms): 1,937 to 2,268 s each on 16 vCPUs (AMD EPYC)."]}